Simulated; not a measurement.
{"formula": "PtO", "space_group": "P4_2/mmc", "property": "electric field gradients and quadrupole couplings", "method": {"name": "r²SCAN", "program": "dft", "known_error": "In our tests on 74 crystals, 83 quadrupole couplings of various elements lay typically 10% from the measured ones, and within 25% four times in five, though small ones can be far off."}, "notes": ["The gradients are for atoms at rest. Vzz is the tensor's principal value of largest size. A coupling is the size of eQVzz/h, for the isotope's tabulated quadrupole moment Q (Stone, IAEA, INDC(NDS)-0833, 2021).", "Spin–orbit coupling is left out, which can move the gradients at and beside Pt. In our tests it moved some heavy elements' by next to nothing, and Bi's in Bi₂Se₃ by over half."], "caution": "The crystal's structure or ground state is in some doubt; see the notes after the results.", "structure": {"cell": {"a": 3.125, "c": 5.276}, "sites": [["Pt", "2c", 0, 0.5, 0], ["O", "2e", 0, 0, 0.25]], "relaxed_in": "r²SCAN", "starting_structure": "a calculated one from the Materials Project"}, "values": {"sites": {"Pt": {"Vzz_1e21_V_per_m2": null}, "O": {"Vzz_1e21_V_per_m2": 1.39, "asymmetry": 0.0, "Vzz_axis": "along c", "isotope": "17O", "quadrupole_coupling_size_MHz": 0.859, "highest_NQR_line_MHz": 0.258}}}, "ground_state": {"method": "r²SCAN", "program": "dft", "energy_above_hull_meV_per_atom": 106, "magnetic_order": "none"}, "notes_on_the_results": {"notes": ["In 10²¹ V/m², Vzz comes out as −23.2 (asymmetry 0.44) at Pt. That isn't given as a value, since it's what is left of large parts that cancel, on which our codes have disagreed.", "By Löwdin's projections, O's p orbital along the axis of Vzz holds 1.61 electrons, and the two across it 1.64 each on average. These counts move charge from anions to cations, so they compare only between sites with like neighbours, and to about 0.03 electron. In our tests an imbalance of under 0.2 electron followed the gradient poorly.", "The remaining notes are on the crystal's structure and ground state.", "The ground state's bands, in r²SCAN, touch or overlap only slightly, and that functional can close a real gap.", "Spin–orbit coupling takes the ground state's density of states at the Fermi level from 0.12 to 0.10 per eV per atom."]}, "run_times": {"this_property": ["r²SCAN single point with electric field gradients (4 atoms, 18,750 k-points): 12 s on 16 vCPUs (AMD EPYC).", "r²SCAN single point with electric field gradients (4 atoms, 7,436 k-points): 13 s on 4 vCPUs (AMD EPYC).", "r²SCAN single point (4 atoms, 4,050 k-points): 11 s on 4 vCPUs (AMD EPYC).", "Together these used 4.8 vCPU-minutes."]}}